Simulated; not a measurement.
{"material": "amorphous SiO₂/largely crystalline HfO₂ with an oxide layer of Tm, at 3.6×10¹⁴ cations/cm²", "family": "thinner and thicker dipole layers between amorphous silica and largely crystalline hafnia", "design": {"dopant": "Tm", "codopant": null, "share": 50, "cations": 4}, "added_cations_1e14_per_cm2": {"Tm": 3.63}, "method": "Learned potentials made this structure. NEP89 quenched the two films, and PET-MAD relaxed them, and then, with every mass set to 25 u, melted the middle of the stack at 5000 K, held it at 3200 K for 4.5 ps, cooled it to 1400 K in 9 ps and then to 100 K, and relaxed it. r²SCAN in our DFT code at 500 eV (PAW, Γ point, dipole correction) then relaxed it for up to 12 steps, towards 0.12 eV/Å. Atoms tagged 0 stayed where the potentials put them, and those tagged 2 moved as one body. The undoped stacks' and crystalline oxides' values were calculated beforehand in our DFT code, with the same PAW files. A threshold shift is the vacuum step of a blank, which is the same stack with a layer of HfO₂, less this stack's. The learned potential is poor for open 4f shells, so it melted Lu in place of Tm, and only the DFT relaxation tells the two apart. There Tm is trivalent, with its 4f electrons held in the core, so their levels are left out of the gap. The blank's layer has as many cations as this one. What HSE06 adds to the blank is taken from a blank with eight. No cell was tested for whether bonds still join the silica to the hafnia.", "check_against_measurements": "At this dose the method failed its check. With La, Al and Y, mean shifts from the blank were 0.165 V off, where predicting no shift gives 0.166, though the three came out in the measured order. From the stack with no layer, which wasn't the check's zero, they were 0.05 V off. The measured values were interpolated or scaled from other doses, and the other elements and quantities are unchecked at this one. No measured shift was compared for Tm.", "limits": "There is no silicon channel, gate metal or fixed charge, and the layer was put at the interface by hand. The potentials have no explicit long-range electrostatics. PET-MAD's energies favour large dipoles more than r²SCAN's do, so it probably exaggerates differences between layers. The slab's free faces can set its gap. The melt's height is fixed by an assumed volume for each oxide, which the added thickness mostly repeats.", "note": "This is one small glass. Its step scatters from glass to glass by 0.6 to 1.2 V, depending on the layer, so only the mean of many is a prediction. A state's shares are as our DFT code divides it among the atoms, and another division would give other shares.", "caution": "Some of these results are doubtful; see the notes after them.", "zero_of_the_shifts": "The blank only adds HfO₂ to HfO₂, which should shift nothing, yet its vacuum step lies 0.21 ± 0.05 V from that of the stack with no layer, for an unknown cause. So the zero of these shifts is unsure by about that much, and those from the blank were mostly more negative than the measured ones. This layer's mean shift is negative from the blank and positive from the stack with no layer, so the calculation doesn't show which way it moves a threshold.", "threshold_shift_of_all_cells_V": {"mean": -0.012, "standard_error": 0.068, "cells": 128, "mean_from_the_stack_with_no_layer": 0.201}, "r2SCAN": {"vacuum_step_hafnia_less_silica_eV": -1.068, "slab_gap_eV": 4.479, "highest_filled_state_shares": {"O": 0.96, "Si": 0.03, "Hf": 0.01, "Tm": 0.01}, "lowest_empty_state_shares": {"O": 0.4, "Si": 0.0, "Hf": 0.6, "Tm": 0.0}, "threshold_shift_V": -0.203, "largest_force_left_eV_per_angstrom": 0.075, "dopants": {"Tm": {"effective_coordination_number": 5.21, "oxygen_bond_angstrom": 2.183, "share_of_its_oxygens_on_Si": 0.35, "share_of_its_oxygens_on_Hf": 0.71}}, "Si_O_Si_bridges": 42, "oxygens_on_one_Si": 11, "O_O_bonds": 0}, "structure_from_the_learned_potentials": {"cell_angstrom": [10.5, 10.5, 28.0], "elements": "O Si O O O Si Si Si Si O O Si O O O O Si O O O O O O Si O Si O O O O O Si O O O O Si O O Si O O Si O Si Si O O O Si Si Si Si O Si Si O Si O O O Si Si O O O O O O O O O O Hf O O O Hf Hf Hf O O O Hf O O O O Hf Hf Hf Hf O Hf Hf O O O O O Hf Hf O O O Hf Hf Hf O O O O O O O Hf O O O O O O O Hf O O Hf Hf Hf O O Hf O O O O Hf O O O O O O Hf Tm O O O Tm O O Tm Tm O", "tags": "1001110111111100000110001101011101111010101110000101000111010000011100012222111221212111111121221122212122212222111211122112121221112211221122121111111111", "positions_angstrom": [[3.211, 1.228, 12.536], [4.524, 10.298, 5.896], [1.972, 4.996, 6.442], [3.327, 10.444, 9.99], [3.052, 2.462, 10.214], [8.622, 2.535, 13.561], [3.104, 3.962, 7.012], [8.727, 5.76, 11.433], [5.901, 9.226, 11.056], [0.69, 8.742, 10.256], [7.444, 4.945, 10.821], [10.468, 9.964, 11.036], [8.992, 0.189, 10.019], [7.387, 2.401, 9.788], [4.598, 0.019, 7.534], [3.506, 0.895, 5.232], [0.924, 6.164, 6.907], [7.426, 4.479, 6.289], [9.435, 8.549, 8.606], [9.865, 4.718, 11.88], [4.748, 8.547, 11.909], [1.912, 10.171, 6.837], [0.801, 6.593, 8.476], [9.848, 1.529, 6.24], [8.404, 6.762, 12.682], [0.975, 4.96, 11.685], [3.828, 8.836, 5.672], [8.552, 1.913, 12.02], [4.62, 3.964, 6.345], [8.916, 1.081, 18.503], [1.627, 3.944, 12.808], [10.41, 7.551, 9.428], [3.237, 8.404, 8.19], [6.453, 0.338, 11.207], [1.449, 6.479, 11.826], [0.425, 4.964, 14.886], [2.697, 1.088, 11.0], [7.57, 10.186, 7.489], [3.483, 5.875, 13.864], [2.565, 8.672, 6.716], [9.61, 9.344, 12.252], [9.697, 3.078, 6.646], [7.743, 1.233, 10.838], [9.25, 6.979, 15.17], [0.231, 6.434, 15.503], [2.15, 1.126, 6.115], [9.974, 0.565, 7.553], [9.91, 5.659, 6.523], [6.497, 2.114, 6.876], [2.983, 4.098, 10.01], [7.138, 0.727, 6.305], [8.254, 8.408, 12.601], [8.919, 4.444, 6.995], [8.658, 4.427, 8.613], [4.135, 9.626, 8.818], [7.36, 4.017, 9.491], [5.503, 9.087, 9.475], [0.906, 3.572, 14.195], [6.092, 4.233, 8.491], [10.489, 6.411, 17.192], [2.488, 2.455, 7.011], [8.942, 10.105, 8.371], [6.124, 3.7, 6.948], [1.508, 7.546, 6.233], [8.492, 1.073, 5.46], [3.883, 5.009, 10.958], [7.345, 8.511, 11.261], [9.394, 6.686, 10.293], [3.309, 4.565, 8.477], [6.03, 0.002, 5.36], [0.724, 1.404, 5.383], [10.195, 2.565, 13.957], [3.648, 2.603, 20.95], [5.398, 3.72, 21.231], [0.151, 5.13, 20.749], [5.391, 5.09, 22.7], [1.921, 6.444, 18.768], [7.118, 0.144, 18.545], [7.02, 5.134, 18.629], [7.15, 1.137, 22.34], [7.148, 10.38, 20.758], [5.432, 9.244, 19.028], [1.897, 10.34, 22.712], [3.779, 1.674, 14.431], [7.145, 7.854, 20.941], [5.36, 3.866, 19.063], [2.009, 3.882, 19.098], [6.723, 1.246, 16.778], [5.381, 2.638, 17.257], [1.991, 7.953, 17.339], [0.262, 4.984, 18.61], [2.039, 2.738, 17.276], [3.636, 5.13, 20.749], [6.88, 10.475, 15.114], [8.901, 3.718, 21.234], [8.894, 5.093, 22.701], [0.308, 3.61, 17.196], [5.315, 1.263, 18.815], [8.903, 10.341, 22.71], [5.398, 10.341, 22.714], [5.395, 8.971, 21.241], [3.669, 0.0, 18.559], [3.645, 10.379, 20.757], [1.05, 0.649, 11.146], [0.15, 2.603, 20.952], [3.641, 6.382, 22.334], [1.898, 3.721, 21.237], [0.038, 0.003, 18.692], [0.15, 10.381, 20.753], [0.144, 7.855, 20.944], [5.402, 2.283, 22.76], [1.89, 7.534, 22.764], [6.705, 4.167, 16.849], [3.63, 9.133, 17.094], [0.308, 9.27, 17.13], [3.649, 1.134, 22.34], [4.865, 3.227, 14.944], [7.575, 6.602, 17.431], [3.646, 4.044, 17.1], [1.901, 2.283, 22.768], [5.396, 7.531, 22.762], [1.973, 9.199, 19.129], [8.881, 4.377, 19.099], [7.143, 6.384, 22.33], [8.865, 9.088, 19.087], [7.141, 5.129, 20.745], [3.656, 5.387, 18.679], [8.896, 8.971, 21.237], [0.15, 1.132, 22.341], [3.695, 1.43, 16.695], [7.925, 3.939, 13.837], [4.346, 5.256, 15.37], [7.152, 2.604, 20.947], [8.891, 7.533, 22.761], [5.378, 6.42, 18.857], [1.995, 2.736, 15.113], [1.894, 8.971, 21.238], [3.643, 7.854, 20.95], [1.382, 4.363, 10.239], [5.052, 0.216, 14.547], [1.895, 5.091, 22.711], [8.899, 2.284, 22.767], [7.164, 9.298, 16.842], [0.144, 6.385, 22.334], [8.962, 8.121, 17.109], [1.76, 1.145, 18.431], [8.006, 1.331, 14.409], [3.662, 6.555, 16.887], [5.486, 7.811, 17.264], [1.464, 7.43, 15.424], [5.883, 6.466, 15.318], [7.691, 5.448, 15.26], [3.523, 6.745, 12.036], [7.601, 8.99, 13.932]]}, "structure_after_r2SCAN": {"cell_angstrom": [10.5, 10.5, 28.0], "elements": "O Si O O O Si Si Si Si O O Si O O O O Si O O O O O O Si O Si O O O O O Si O O O O Si O O Si O O Si O Si Si O O O Si Si Si Si O Si Si O Si O O O Si Si O O O O O O O O O O Hf O O O Hf Hf Hf O O O Hf O O O O Hf Hf Hf Hf O Hf Hf O O O O O Hf Hf O O O Hf Hf Hf O O O O O O O Hf O O O O O O O Hf O O Hf Hf Hf O O Hf O O O O Hf O O O O O O Hf Tm O O O Tm O O Tm Tm O", "tags": "1001110111111100000110001101011101111010101110000101000111010000011100012222111221212111111121221122212122212222111211122112121221112211221122121111111111", "positions_angstrom": [[3.293, 1.098, 12.515], [4.524, 10.298, 5.896], [1.972, 4.996, 6.442], [3.317, 10.433, 9.968], [3.065, 2.445, 10.234], [8.729, 2.326, 13.538], [3.104, 3.962, 7.012], [8.783, 5.675, 11.413], [5.927, 9.186, 11.066], [0.71, 8.7, 10.257], [7.472, 4.888, 10.827], [10.497, 9.925, 11.039], [9.008, 0.159, 10.003], [7.404, 2.37, 9.779], [4.598, 0.019, 7.534], [3.506, 0.895, 5.232], [0.924, 6.164, 6.907], [7.426, 4.479, 6.289], [9.435, 8.549, 8.606], [9.906, 4.625, 11.868], [4.787, 8.527, 11.953], [1.912, 10.171, 6.837], [0.801, 6.593, 8.476], [9.848, 1.529, 6.24], [8.464, 6.665, 12.661], [1.021, 4.837, 11.74], [3.828, 8.836, 5.672], [8.663, 1.819, 11.967], [4.62, 3.964, 6.345], [9.128, 0.717, 18.508], [1.652, 3.699, 12.754], [10.402, 7.538, 9.42], [3.237, 8.404, 8.19], [6.496, 0.293, 11.198], [1.512, 6.332, 12.011], [0.565, 4.658, 14.89], [2.716, 1.06, 11.0], [7.57, 10.186, 7.489], [3.636, 5.53, 13.864], [2.565, 8.672, 6.716], [9.637, 9.281, 12.236], [9.697, 3.078, 6.646], [7.776, 1.194, 10.815], [9.486, 6.742, 15.127], [0.443, 6.146, 15.475], [2.15, 1.126, 6.115], [9.974, 0.565, 7.553], [9.91, 5.659, 6.523], [6.497, 2.114, 6.876], [3.009, 4.079, 10.008], [7.138, 0.727, 6.305], [8.313, 8.3, 12.586], [8.919, 4.444, 6.995], [8.658, 4.427, 8.613], [4.135, 9.626, 8.818], [7.364, 3.986, 9.484], [5.494, 9.069, 9.492], [1.033, 3.274, 14.175], [6.092, 4.233, 8.491], [10.694, 6.095, 17.162], [2.488, 2.455, 7.011], [8.942, 10.105, 8.371], [6.124, 3.7, 6.948], [1.508, 7.546, 6.233], [8.492, 1.073, 5.46], [3.932, 4.974, 10.949], [7.361, 8.45, 11.28], [9.426, 6.638, 10.289], [3.309, 4.565, 8.477], [6.03, 0.002, 5.36], [0.724, 1.404, 5.383], [10.293, 2.286, 13.976], [3.874, 2.219, 20.932], [5.624, 3.335, 21.213], [0.377, 4.746, 20.731], [5.617, 4.706, 22.682], [2.129, 6.089, 18.759], [7.318, -0.192, 18.551], [7.241, 4.793, 18.604], [7.377, 0.752, 22.323], [7.374, 9.996, 20.741], [5.653, 8.888, 19.027], [2.123, 9.956, 22.695], [3.938, 1.41, 14.412], [7.371, 7.47, 20.924], [5.591, 3.499, 19.042], [2.223, 3.522, 19.073], [6.968, 0.979, 16.798], [5.577, 2.321, 17.247], [2.209, 7.604, 17.332], [0.465, 4.646, 18.578], [2.236, 2.4, 17.262], [3.862, 4.746, 20.731], [6.999, 10.253, 15.126], [9.128, 3.334, 21.216], [9.121, 4.709, 22.683], [0.512, 3.285, 17.172], [5.504, 0.911, 18.792], [9.129, 9.957, 22.693], [5.624, 9.957, 22.696], [5.622, 8.587, 21.223], [3.871, -0.353, 18.558], [3.871, 9.995, 20.739], [1.069, 0.611, 11.161], [0.376, 2.219, 20.934], [3.868, 5.997, 22.317], [2.124, 3.337, 21.22], [0.258, -0.352, 18.686], [0.376, 9.997, 20.735], [0.37, 7.471, 20.927], [5.628, 1.899, 22.742], [2.116, 7.15, 22.746], [6.875, 3.877, 16.812], [3.844, 8.8, 17.088], [0.539, 8.946, 17.109], [3.875, 0.75, 22.323], [5.048, 2.93, 14.9], [7.806, 6.284, 17.415], [3.838, 3.711, 17.077], [2.127, 1.899, 22.75], [5.622, 7.147, 22.745], [2.191, 8.831, 19.114], [9.096, 4.029, 19.071], [7.369, 6.0, 22.312], [9.109, 8.72, 19.067], [7.367, 4.745, 20.727], [3.863, 5.035, 18.671], [9.122, 8.587, 21.219], [0.376, 0.748, 22.323], [3.886, 1.127, 16.664], [8.058, 3.736, 13.827], [4.54, 4.945, 15.355], [7.378, 2.22, 20.929], [9.118, 7.149, 22.744], [5.594, 6.054, 18.84], [2.145, 2.448, 15.074], [2.12, 8.587, 21.22], [3.87, 7.47, 20.932], [1.419, 4.37, 10.244], [5.18, -0.075, 14.525], [2.121, 4.707, 22.693], [9.125, 1.9, 22.75], [7.333, 9.01, 16.833], [0.37, 6.001, 22.316], [9.163, 7.855, 17.05], [1.975, 0.795, 18.419], [8.039, 1.111, 14.304], [3.866, 6.221, 16.89], [5.704, 7.468, 17.256], [1.702, 7.106, 15.402], [6.055, 6.186, 15.298], [7.893, 5.214, 15.269], [3.598, 6.648, 12.14], [7.737, 8.781, 13.985]]}, "notes_on_the_results": {"known_limit": "Where our DFT code holds a lanthanide's 4f shell in the core, it uses pslibrary's PAW files with an added f projector. That projector was set by agreement with VASP, so a repeat in VASP isn't wholly independent. "}, "run_times": ["melt and quench of 2 cells with the learned potential PET-MAD, 64 runs (154 atoms): 1,906 to 5,126 s each on 4 vCPUs (AMD EPYC, Intel Xeon).", "r²SCAN relaxation in our DFT code, 128 runs (154 atoms): 114 to 823 s each on 16 vCPUs (AMD EPYC, Intel Xeon).", "HSE06 single point in our DFT code, 4 runs (154 atoms): 477 to 564 s each on 16 vCPUs (AMD EPYC)."]}